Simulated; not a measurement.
{"formula": "CaSi2", "space_group": "P6/mmm", "property": "orbital make-up of the electronic states", "method": {"name": "r²SCAN, with Löwdin's projections of the states", "program": "our DFT code", "known_error": "In our tests on 61 crystals, our DFT code and VASP agreed within 0.05 eV on a centre and 1 point on a share nine times in ten, but another choice of orbitals often changes a share by 10 to 60% of itself, and typically moves a centre by 0.1 eV, or by 0.3 for an early metal's d and 0.7 for a metal's p."}, "notes": ["Our DFT code projects the states on free atoms' orbitals, made orthogonal by Löwdin's method, and our own script averages over energy, so counts and shares are approximate.", "A shell's centre is the mean energy of the middle 80% of its filled states, over all its element's atoms, and its marks are the means around their 10% and 90% points. Its count includes its share of the bonds, so a formally empty shell has one too.", "Energies are from the Fermi level, and states are counted down to −17 eV. A shell may have gaps between its marks, so its centre is a mean and needn't be a level. Weight in a distant band can pull a mark far out, and the centre too.", "Densities of states are of both spins, and are converged to about 5%, except beside narrow peaks and in dips. Those at the Fermi level are averaged over about 0.1 eV, so beside a steep edge they take in its tail.", "The rest of the states lies in shells that aren't named, such as most elements' outer s, or in no orbital, as between the atoms. Most metals' empty p shells aren't projected on, so their neighbours' counts and shares take in part of that weight.", "The empty d shell of Ca is projected on for the shares, and not for the counts.", "The d shell of Ca is wide enough to take in part of the neighbours' states, so its weight at the Fermi level can be too high."], "structure": {"cell": {"a": 4.04, "c": 4.325}, "sites": [["Ca", "1a", 0, 0, 0], ["Si", "2d", "1/3", "2/3", 0.5]], "relaxed_in": "r²SCAN", "starting_structure": "a calculated one from the Open Quantum Materials Database"}, "values": {"filled_shells": {"Si 3p": {"electrons_per_atom": 3.3, "centre_eV": -4.12, "lower_mark_eV": -8.7, "upper_mark_eV": -1.1}}, "states_at_the_fermi_level_per_eV_per_atom": 0.51, "mean_states_per_eV_per_atom_in_ranges_from_the_fermi_level": {"−1.5 to 0 eV": 0.35, "−0.3 to 0 eV": 0.49, "0 to 0.3 eV": 0.55, "0 to 1.5 eV": 0.44}, "shares_at_the_fermi_level_percent": {"Si 3p": 42, "Ca 3d": 25, "the rest": 33}, "states_at_the_fermi_level_per_eV_per_atom_of_its_element": {"Ca 3d": 0.38, "Si 3p": 0.32}}, "ground_state": {"method": "r²SCAN", "program": "our DFT code", "energy_above_hull_meV_per_atom": 94, "magnetic_order": "none"}, "notes_on_the_results": {"notes": ["Within 1.5 eV of the Fermi level the density of states, per eV and atom and averaged over about 0.1 eV, is highest (0.58) at +0.15 eV. Within 1.5 eV of the Fermi level it is lowest (0.23) at the lower end of that range.", "The remaining notes are on the crystal's structure and ground state.", "The crystal lies 94 meV per atom above another structure of this formula, one from the Materials Project in space group R-3m."]}, "run_times": {"this_property": ["Our DFT code, r²SCAN single point with density of states, 2 runs (3 atoms, 800 k-points, 5,415-point k-mesh for the density of states): 9 s each on 4 vCPUs (AMD EPYC).", "Of these, the runs added for the analysis of the shells (methods run: r²SCAN) used 36 vCPU-seconds.", "Of these, the runs added for the analysis of the Fermi level (methods run: r²SCAN) used 36 vCPU-seconds.", "A calculation may also rest on runs that weren't added for it."]}}